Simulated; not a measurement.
{"formula": "Fe4N", "space_group": "Pm-3m", "property": "an error bar on a formation energy", "method": {"name": "BEEF-vdW's ensemble, starting from the crystal as relaxed in r²SCAN", "program": "VASP 6.6.1", "settings": {"compare": "elements"}, "run_in": "BEEF-vdW", "as_run": ["Energies in BEEF-vdW, by VASP. Each spread is one standard deviation over its ensemble of functionals, with the structures and densities held.", "The crystal was relaxed again in BEEF-vdW, from its ground state's magnetic order, and its volume grew by 1.8%."], "by_quantity": ["formation energy: BEEF-vdW, with its ensemble's spread"], "in_general": "The crystal, its elements and competing phases are relaxed in BEEF-vdW, a trained functional with an ensemble of variants (Wellendorff et al., 2012). Of our 124 nonmagnetic compounds, 65% had a measured enthalpy within one spread. BEEF-vdW's formation enthalpies were 0.18 eV per atom too shallow for insulators, 0.12 for carbides, nitrides and borides, and about right for intermetallics. The spread misses errors that all variants share, as in NiO. VASP gives the energies, their parts, forces and stresses, and ASE makes the ensemble's members from the parts. Our own scripts step the structures to their minima, take differences between phases, and work out the members' spread and shares.", "caveats": ["This is the accepted structure, with N in an octahedron of Fe. It has also been described in P-43m."]}, "notes": ["Energies in BEEF-vdW, by VASP. Each spread is one standard deviation over its ensemble of functionals, with the structures and densities held.", "It wasn't set against any competing phase.", "All the ensemble's functionals are GGAs, so its spread leaves out what a U or exact exchange would do to d or f electrons with moments. Our 124 test compounds had no moments."], "structure": {"cell": {"a": 3.791}, "sites": [["Fe", "1a", 0, 0, 0], ["Fe", "3c", 0, 0.5, 0.5], ["N", "1b", 0.5, 0.5, 0.5]], "relaxed_in": "r²SCAN", "starting_structure": "a calculated one from the Alexandria database"}, "values": {"formation_energy_in_BEEF-vdW_in_eV_per_atom": -0.006, "spread_of_the_formation_energy_over_BEEF-vdW's_ensemble_in_eV_per_atom": 0.099}, "notes_on_the_results": {"notes": ["The crystal was relaxed again in BEEF-vdW, from its ground state's magnetic order, and its volume grew by 1.8%.", "Formation energy: −0.006 eV per atom, with a spread of 0.099, from ferromagnetic bcc Fe (space group Im-3m) and N₂ molecules."], "on_the_method": {"uncertainty_of_the_calculation": {"formation energy": "0.1 eV per atom"}}}, "run_times": {"this_calculation": ["VASP, BEEF-vdW single point, 2 runs (5 atoms, spin-polarised): 44 s (864 k-points) and 65 s (5×5×5 k-mesh, light settings) on 16 vCPUs.", "The learned potential PET-OMat, finite-difference Hessian to precondition DFT's relaxation (5 atoms): 10 s on 4 vCPUs (AMD EPYC).", "VASP, BEEF-vdW relaxation (5 atoms, 500 k-points, spin-polarised, 3 steps): 75 s on 16 vCPUs (Intel Xeon).", "VASP, BEEF-vdW single point with its error ensemble, 3 runs: from 33 s (1 atom, 21×21×21 k-mesh, spin-polarised) to 3.0 min (2 atoms, 1 k-point) on 16 vCPUs, summing to 4.3 min.", "Together these used 2.0 vCPU-hours."]}}